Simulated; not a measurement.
{"formula": "Mg3Au4In7", "space_group": "C2/m", "property": "Mössbauer parameters", "of": {"nucleus": "197Au"}, "method": {"name": "r²SCAN", "program": "dft", "known_error": "Those of linear gold(I) were 11 to 38% too small, and those of square-planar gold(III) up to 1.9 mm/s off, most of all where the measured one is near zero."}, "notes": ["Spin–orbit coupling is left out, which can move the gradients at and beside Au and In. In our tests it moved some heavy elements' by next to nothing, and Bi's in Bi₂Se₃ by over half.", "The line was fitted to shifts from −1.47 to +2.45 mm/s, so one outside that range may be further off."], "caution": "Some of these results are doubtful; see the notes after them.", "values": {"sites": {"Au1": {"isomer_shift_mm_per_s": null, "quadrupole_splitting_mm_per_s": -1.08, "Vzz_1e21_V_per_m2": -10.0, "asymmetry": 0.24, "Vzz_axis": "at 41° to its shortest bond (to Mg)"}, "Au2": {"isomer_shift_mm_per_s": null, "quadrupole_splitting_mm_per_s": 1.15, "Vzz_1e21_V_per_m2": 9.92, "asymmetry": 0.77, "Vzz_axis": "along b"}}}, "structure": {"cell": {"a": 18.394, "b": 3.297, "c": 11.507, "beta": 116.86}, "sites": [["Mg", "2a", 0, 0, 0], ["Mg", "4i", 0.2642, 0, 0.2946], ["Au", "4i", 0.1608, 0, 0.8126], ["Au", "4i", 0.3893, 0, 0.7959], ["In", "2c", 0, 0, 0.5], ["In", "4i", 0.1587, 0, 0.4426], ["In", "4i", 0.3286, 0, 0.9753], ["In", "4i", 0.5197, 0, 0.74]], "relaxed_in": "r²SCAN", "starting_structure": "a guess, made by putting other elements into a known structure and scaling its cell"}, "ground_state": {"method": "r²SCAN", "program": "dft", "energy_above_hull_meV_per_atom": 127, "magnetic_order": "none"}, "notes_on_the_results": {"notes": ["The parameters are for atoms at rest. Velocities are for the γ ray of 77.3 keV. The splitting has the sign of eQVzz, for the ground level's tabulated quadrupole moment Q of +547 mb (Stone, IAEA, INDC(NDS)-0833, 2021). A site's number counts its element's sites in the structure's order.", "At Au1 the isomer shift comes out as +4.29 mm/s.", "At Au1, a coarser mesh of k-points changes the quadrupole splitting by 0.07 mm/s.", "At Au2 the isomer shift comes out as +3.81 mm/s.", "By Löwdin's projections in the DFT code, Au1's d orbitals hold 9.69 electrons, and dxy + dx²−y² − (dxz + dyz)/2 − dz² is +0.02, with z along the axis of Vzz; Au2's d orbitals hold 9.72 electrons, and dxy + dx²−y² − (dxz + dyz)/2 − dz² is −0.06, with z along the axis of Vzz. These counts move charge from anions to cations, so they compare only between sites with like neighbours, and to about 0.03 electron. A positive imbalance makes Vzz more positive, but uneven p orbitals, which aren't counted, often outweigh it.", "The isomer shift is against a source in Pt, from the density at the nucleus by a straight line that is fitted to the measured shifts of 12 sites. It misses those by nearly a fifth of their range, so the shift isn't given as a value.", "The remaining notes are on the crystal's structure and ground state.", "The crystal's relaxation moved far from the starting structure."]}, "run_times": {"this_property": ["r²SCAN single point with electric field gradients (14 atoms, 720 k-points): 72 s on 16 vCPUs (Intel Xeon).", "r²SCAN single point with electric field gradients on a coarser k-mesh as a check (14 atoms, 300 k-points): 2.1 min on 4 vCPUs (Intel Xeon).", "r²SCAN single point (14 atoms, 300 k-points): 31 s on 16 vCPUs (Intel Xeon).", "Together these used 36 vCPU-minutes."]}}